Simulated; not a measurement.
{"formula": "C2H2KN9", "space_group": "P2_1/c", "property": "electric field gradients and quadrupole couplings", "method": {"name": "r²SCAN+rVV10", "program": "dft", "known_error": "In our tests on 74 crystals, 83 quadrupole couplings of various elements lay typically 10% from the measured ones, and within 25% four times in five, though small ones can be far off."}, "notes": ["The gradients are for atoms at rest. Vzz is the tensor's principal value of largest size. A coupling is the size of eQVzz/h, for the isotope's tabulated quadrupole moment Q (Stone, IAEA, INDC(NDS)-0833, 2021). A site's number counts its element's sites in the structure's order.", "Our tests had no ²H, and no ¹⁴N in a molecule. Where water or a CH₃, NH₃ or NH₄ group turns, a measured coupling is an average, and can be far smaller.", "The remaining notes are on the crystal's structure and ground state.", "The gap in r²SCAN+rVV10 is typically 20 to 30% too narrow, by our tests."], "caution": "Some of these results are doubtful; see the notes after them.", "values": {"sites": {"K": {"Vzz_1e21_V_per_m2": 1.3, "asymmetry": 0.35, "isotope": "39K", "quadrupole_coupling_size_MHz": 1.89, "highest_NQR_line_MHz": 0.966}, "C1": {"Vzz_1e21_V_per_m2": -1.22, "asymmetry": 0.68}, "C2": {"Vzz_1e21_V_per_m2": -1.9, "asymmetry": 0.38}, "N1": {"Vzz_1e21_V_per_m2": -7.57, "asymmetry": 0.71, "Vzz_axis": "at 41° to its shortest bond (to C)", "isotope": "14N", "quadrupole_coupling_size_MHz": 3.74, "highest_NQR_line_MHz": 3.47}, "N2": {"Vzz_1e21_V_per_m2": -8.32, "asymmetry": 0.62, "Vzz_axis": "along a", "isotope": "14N", "quadrupole_coupling_size_MHz": 4.11, "highest_NQR_line_MHz": 3.72}, "N3": {"Vzz_1e21_V_per_m2": -8.62, "asymmetry": 0.62, "Vzz_axis": "at 52° to its shortest bond (to N)", "isotope": "14N", "quadrupole_coupling_size_MHz": 4.26, "highest_NQR_line_MHz": 3.85}, "N4": {"Vzz_1e21_V_per_m2": -7.71, "asymmetry": 0.64, "Vzz_axis": "at 41° to its shortest bond (to C)", "isotope": "14N", "quadrupole_coupling_size_MHz": 3.81, "highest_NQR_line_MHz": 3.47}, "N5": {"Vzz_1e21_V_per_m2": 8.77, "asymmetry": 0.87, "Vzz_axis": "at 48° to its shortest bond (to N)", "isotope": "14N", "quadrupole_coupling_size_MHz": 4.34, "highest_NQR_line_MHz": 4.2}, "N6": {"Vzz_1e21_V_per_m2": -8.11, "asymmetry": 0.27, "Vzz_axis": "at 89° to its shortest bond (to C)", "isotope": "14N", "quadrupole_coupling_size_MHz": 4.01, "highest_NQR_line_MHz": 3.28}, "N7": {"Vzz_1e21_V_per_m2": 7.62, "asymmetry": 0.73, "Vzz_axis": "at 47° to its shortest bond (to C)", "isotope": "14N", "quadrupole_coupling_size_MHz": 3.76, "highest_NQR_line_MHz": 3.51}, "N8": {"Vzz_1e21_V_per_m2": -7.71, "asymmetry": 0.53, "Vzz_axis": "at 90° to the line to its nearest atom, an H", "isotope": "14N", "quadrupole_coupling_size_MHz": 3.81, "highest_NQR_line_MHz": 3.36}, "N9": {"Vzz_1e21_V_per_m2": -9.74, "asymmetry": 0.31, "Vzz_axis": "at 54° to its shortest bond (to N)", "isotope": "14N", "quadrupole_coupling_size_MHz": 4.81, "highest_NQR_line_MHz": 3.98}, "H1": {"Vzz_1e21_V_per_m2": 2.78, "asymmetry": 0.21, "isotope": "2H", "quadrupole_coupling_size_MHz": 0.192, "highest_NQR_line_MHz": 0.154}, "H2": {"Vzz_1e21_V_per_m2": 3.46, "asymmetry": 0.17, "isotope": "2H", "quadrupole_coupling_size_MHz": 0.239, "highest_NQR_line_MHz": 0.189}}}, "structure": {"cell": {"a": 7.731, "b": 11.837, "c": 7.179, "beta": 101.21}, "sites": [["K", "4e", 0.1431, 0.238, 0.0725], ["C", "4e", 0.1813, 0.5604, 0.1977], ["C", "4e", 0.4889, 0.6022, 0.1745], ["N", "4e", 0.0158, 0.595, 0.1847], ["N", "4e", 0.0634, 0.0056, 0.253], ["N", "4e", 0.0495, 0.0762, 0.7942], ["N", "4e", 0.2086, 0.0443, 0.7644], ["N", "4e", 0.2845, 0.7303, 0.0669], ["N", "4e", 0.3134, 0.6249, 0.1465], ["N", "4e", 0.4329, 0.1919, 0.3872], ["N", "4e", 0.4342, 0.0083, 0.2505], ["N", "4e", 0.4363, 0.7332, 0.5492], ["H", "4e", 0.3007, -0.0005, 0.2416], ["H", "4e", 0.5057, 0.5511, 0.6979]], "relaxed_in": "r²SCAN+rVV10", "starting_structure": "a measured one from the Crystallography Open Database"}, "ground_state": {"method": "r²SCAN+rVV10", "program": "dft", "energy_above_hull_meV_per_atom": 220, "magnetic_order": "none"}, "notes_on_the_results": {"notes": ["By Löwdin's projections, N3's p orbital along the axis of Vzz holds 1.49 electrons, and the two across it 1.08 each on average; N5's p orbital along the axis of Vzz holds 0.91 electrons, and the two across it 1.34 each on average; N9's p orbital along the axis of Vzz holds 1.49 electrons, and the two across it 1.05 each on average. These counts move charge from anions to cations, so they compare only between sites with like neighbours, and to about 0.03 electron. In our tests such counts followed large changes of a gradient, but not always those of about 10%.", "Where the asymmetry is near 1, Vzz's sign and axis say little."]}, "run_times": {"this_property": ["r²SCAN+rVV10 single point with electric field gradients (56 atoms, 60 k-points): 20 s on 16 vCPUs (AMD EPYC).", "r²SCAN+rVV10 single point (56 atoms, 60 k-points): 55 s on 16 vCPUs (Intel Xeon).", "Together these used 20 vCPU-minutes."]}}